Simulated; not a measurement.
{"formula": "Nb2AuSn", "space_group": "I4/mmm", "property": "electric field gradients and quadrupole couplings", "method": {"name": "r²SCAN", "program": "dft", "known_error": "These runs use's own PAW data, which differ from the ground state's."}, "notes": ["The gradients are for atoms at rest. Vzz is the tensor's principal value of largest size. A coupling is the size of eQVzz/h, for the isotope's tabulated quadrupole moment Q (Stone, IAEA, INDC(NDS)-0833, 2021).", "Spin–orbit coupling is left out, which can move the gradients at and beside Au and Sn. In our tests it moved some heavy elements' by next to nothing, and Bi's in Bi₂Se₃ by over half."], "caution": "Some of these results are doubtful; see the notes after them.", "structure": {"cell": {"a": 4.06, "c": 8.867}, "sites": [["Nb", "4d", 0, 0.5, 0.25], ["Au", "2a", 0, 0, 0], ["Sn", "2b", 0, 0, 0.5]], "relaxed_in": "r²SCAN", "starting_structure": "a calculated one from the Alexandria database"}, "values": {"sites": {"Nb": {"Vzz_1e21_V_per_m2": 5.81, "asymmetry": 0.0, "isotope": "93Nb", "quadrupole_coupling_size_MHz": 44.9, "highest_NQR_line_MHz": 7.49}, "Au": {"Vzz_1e21_V_per_m2": -22.9, "asymmetry": 0.0, "Vzz_axis": "along c", "isotope": "197Au", "quadrupole_coupling_size_MHz": 302, "highest_NQR_line_MHz": 151}, "Sn": {"Vzz_1e21_V_per_m2": -17.1, "asymmetry": 0.0}}}, "ground_state": {"method": "r²SCAN", "program": "dft", "energy_above_hull_meV_per_atom": 0, "magnetic_order": "none"}, "notes_on_the_results": {"notes": ["By Löwdin's projections in the DFT code, Au's d orbitals hold 9.50 electrons, and dxy + dx²−y² − (dxz + dyz)/2 − dz² is +0.03, with z along the axis of Vzz. These counts move charge from anions to cations, so they compare only between sites with like neighbours, and to about 0.03 electron. A positive imbalance makes Vzz more positive, but uneven p orbitals, which aren't counted, often outweigh it.", "The gradient at Au is less sure than the known error says. Those of linear gold(I) were 11 to 38% too small, and those of square-planar gold(III) up to 1.9 mm/s off, most of all where the measured one is near zero.", "At Nb and Sn, a coarser mesh of k-points may change the gradient by up to a quarter, or by 0.04 × 10²¹ V/m² where it is small."]}, "run_times": {"this_property": ["r²SCAN single point with electric field gradients (4 atoms, 16,000 k-points): 1.8 min on 4 vCPUs (Intel Xeon).", "r²SCAN single point with electric field gradients on a coarser k-mesh as a check (4 atoms, 5,488 k-points): 35 s on 4 vCPUs (Intel Xeon).", "r²SCAN single point (4 atoms, 3,200 k-points): 20 s on 4 vCPUs (AMD EPYC).", "Together these used 11 vCPU-minutes."]}}